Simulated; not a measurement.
{"formula": "C22H27CoO6Ti", "space_group": "P1", "property": "band gap", "method": {"name": "HSE06, without phonons or spin–orbit coupling, but for the values that name the coupling", "program": "dft", "known_error": ""}, "notes": ["If this gap lies between the filled and the empty d levels of Co, HSE06 may overstate it, since in pyrite it sets such levels over 1 eV farther apart than GW does (Zhang and Jiang, 2021, Front. Chem. 9, 747972).", "Coordinates of k are in the reciprocal axes of the conventional cell."], "values": {"band_gap_eV": 3.21, "gap_type": "direct", "valence_top_at": "zone-boundary point k = (0.5, 0, −0.5)", "conduction_bottom_at": "zone-boundary point k = (0.5, 0, −0.5)", "least_direct_gap_eV": 3.21, "band_gap_with_spin_orbit_eV": 3.21}, "structure": {"cell": {"a": 7.44, "b": 9.414, "c": 9.44, "alpha": 112.07, "beta": 97.01, "gamma": 112.53}, "sites": [["Ti", "1a", 0.0064, -0.0029, -0.0001], ["Co", "1a", 0.1245, 0.7388, 0.4232], ["H", "1a", 0.0555, 0.3291, 0.3117], ["H", "1a", 0.0846, 0.3611, 0.0542], ["H", "1a", 0.1222, 0.1651, 0.7793], ["H", "1a", 0.1616, 0.2623, 0.4396], ["H", "1a", 0.2257, 0.7778, 0.9491], ["H", "1a", 0.2738, 0.9721, 0.2551], ["H", "1a", 0.2905, 0.9772, 0.8], ["H", "1a", 0.389, 0.3, 0.3005], ["H", "1a", 0.3997, 0.3026, 0.0221], ["H", "1a", 0.4154, 0.4108, 0.8109], ["H", "1a", 0.4559, 0.6258, 0.8786], ["H", "1a", 0.5579, 0.5668, 1.0139], ["H", "1a", 0.551, 0.8547, 0.8274], ["H", "1a", 0.5807, 0.3996, 0.5918], ["H", "1a", 0.5754, 0.5968, 0.6311], ["H", "1a", 0.6068, 0.9823, 0.4152], ["H", "1a", 0.6277, 0.9138, 0.1438], ["H", "1a", 0.7268, 0.1693, 0.0809], ["H", "1a", 0.7393, 0.2444, 0.3767], ["H", "1a", 0.7243, 0.3522, 0.8155], ["H", "1a", 0.7725, 0.8216, 0.2045], ["H", "1a", 0.8078, 0.5843, 0.629], ["H", "1a", 0.7981, 0.8517, 0.6424], ["H", "1a", 0.8582, 0.0151, 0.4848], ["H", "1a", 0.8744, 0.5335, 1.0066], ["H", "1a", 0.9126, 0.3119, 0.5628], ["H", "1a", 0.9635, 0.5147, 0.8376], ["C", "1a", -0.0037, 0.126, 0.8257], ["C", "1a", 0.0216, 0.2352, 0.3585], ["C", "1a", 0.1823, 0.665, 0.5571], ["C", "1a", 0.2303, 0.963, 0.5175], ["C", "1a", 0.2322, 0.6854, 0.2696], ["C", "1a", 0.2743, 0.915, 0.0053], ["C", "1a", 0.2999, 0.0173, 0.1663], ["C", "1a", 0.3025, 0.0193, 0.9257], ["C", "1a", 0.3554, 0.1892, 0.1894], ["C", "1a", 0.362, 0.191, 0.0427], ["C", "1a", 0.5257, 0.5463, 0.8901], ["C", "1a", 0.6682, 0.5404, 0.6619], ["C", "1a", 0.6929, 0.9629, 0.8491], ["C", "1a", 0.7197, 0.5881, 0.8403], ["C", "1a", 0.7596, 0.0313, 0.4032], ["C", "1a", 0.7592, 0.9393, 0.2332], ["C", "1a", 0.787, 0.1278, 0.9833], ["C", "1a", 0.8278, 0.4915, 0.8774], ["C", "1a", 0.8524, 0.2201, 0.4354], ["C", "1a", 0.8238, 0.9604, 0.7524], ["C", "1a", 0.8579, 0.6463, 0.3514], ["C", "1a", 0.9762, 0.2289, 0.9704], ["O", "1a", 0.2185, 0.6154, 0.6471], ["O", "1a", 0.3047, 0.1136, 0.579], ["O", "1a", 0.3088, 0.6569, 0.1697], ["O", "1a", 0.6812, 0.5884, 0.3092], ["O", "1a", 0.8549, 0.7697, 0.9326], ["O", "1a", 0.9454, 0.0625, 0.2232]], "relaxed_in": "r²SCAN+rVV10", "starting_structure": "a measured one from the Crystallography Open Database"}, "ground_state": {"method": "r²SCAN+rVV10", "program": "dft", "energy_above_hull_meV_per_atom": 217, "band_gap_eV": 2.21, "magnetic_order": "none"}, "notes_on_the_results": {"notes": ["Spin–orbit coupling doesn't change the gap in r²SCAN on this structure, and so is taken not to change HSE06's.", "The remaining notes are on the crystal's structure and ground state.", "Its volume ends 6% smaller than in the measured structure from which it began. The calculation leaves out thermal and zero-point expansion."]}, "run_times": {"this_property": ["HSE06 single point with band energies (57 atoms, 3×3×3 k-mesh, bands at 8 k-points): 37 s on 32 vCPUs (AMD EPYC).", "r²SCAN single point, 2 runs (57 atoms): 10 s (3×3×3 k-mesh) and 23 s (80 k-points) on 16 vCPUs (AMD EPYC).", "r²SCAN single point with band energies, 2 runs (57 atoms, 3×3×3 k-mesh): 36 s (bands at 61 k-points) and 53 s (bands at 107 k-points) on 16 vCPUs (AMD EPYC).", "r²SCAN+SOC single point with band energies (57 atoms, 3×3×3 k-mesh, with a search for the band edges over many further k-points): 2.6 min on 16 vCPUs (AMD EPYC).", "Together these used 94 vCPU-minutes.", "Of these, the runs added for a study of the band edges with spin–orbit coupling (methods run: r²SCAN, r²SCAN+SOC) used 74 vCPU-minutes.", "A calculation may also rest on runs that weren't added for it."]}}